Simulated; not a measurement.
{"formula": "Bi2RuO6", "space_group": "C2/m", "property": "electric field gradients and quadrupole couplings", "method": {"name": "r²SCAN", "program": "dft", "known_error": "In our tests on 74 crystals, none a known magnet or with a U, 83 quadrupole couplings lay typically 10% from the measured ones, but small ones can be far off, and in four salts with nearly degenerate d orbitals Fe's Mössbauer splittings were mostly 1.6 to 3 times too large."}, "notes": ["The gradients are for atoms at rest. Vzz is the tensor's principal value of largest size. A coupling is the size of eQVzz/h, for the isotope's tabulated quadrupole moment Q (Stone, IAEA, INDC(NDS)-0833, 2021, and for Bi arXiv:2503.19488). A site's number counts its element's sites in the structure's order. The gradients are calculated with harder PAW data than usual, which can change the gradients at elements other than Bi by about a tenth.", "Spin–orbit coupling is left out, which can move the gradients at and beside Bi. In our tests it moved some heavy elements' by next to nothing, and Bi's in Bi₂Se₃ by over half.", "The gradients are those of the magnetic state, whose order, uneven filling of the orbitals or slight distortion can give a site a gradient or an asymmetry that the structure's symmetry forbids. Where it makes a site's atoms differ, the largest is given. An NQR line leaves out the hyperfine field of that order, which would split it.", "The remaining notes are on the crystal's structure and ground state.", "The ground state's band edges weren't searched for again with spin–orbit coupling, so its gap with that may be too wide. The ground state's two gaps alone don't show whether spin–orbit coupling has inverted the bands.", "The magnetic orders were compared without spin–orbit coupling, which is strong on Ru, and can change which is lowest.", "r²SCAN can choose the wrong magnetic order, or give one to a crystal that really has none."], "caution": "Some of these results are doubtful; see the notes after them.", "values": {"sites": {"Bi1": {"Vzz_1e21_V_per_m2": -14.6, "asymmetry": 0.97, "isotope": "209Bi", "quadrupole_coupling_size_MHz": 149, "highest_NQR_line_MHz": 22.8}, "Bi2": {"Vzz_1e21_V_per_m2": 6.54, "asymmetry": 0.45, "Vzz_axis": "along b", "isotope": "209Bi", "quadrupole_coupling_size_MHz": 66.7, "highest_NQR_line_MHz": 10.9}, "Ru": {"Vzz_1e21_V_per_m2": 13.8, "asymmetry": 0.86, "isotope": "101Ru", "quadrupole_coupling_size_MHz": 154, "highest_NQR_line_MHz": 41.6}, "O1": {"Vzz_1e21_V_per_m2": 8.69, "asymmetry": 0.32, "isotope": "17O", "quadrupole_coupling_size_MHz": 5.38, "highest_NQR_line_MHz": 1.58}, "O2": {"Vzz_1e21_V_per_m2": 2.21, "asymmetry": 0.31, "isotope": "17O", "quadrupole_coupling_size_MHz": 1.37, "highest_NQR_line_MHz": 0.403}, "O3": {"Vzz_1e21_V_per_m2": 0.76, "asymmetry": 0.98, "isotope": "17O", "quadrupole_coupling_size_MHz": 0.468, "highest_NQR_line_MHz": 0.124}, "O4": {"Vzz_1e21_V_per_m2": 10.3, "asymmetry": 0.51, "isotope": "17O", "quadrupole_coupling_size_MHz": 6.38, "highest_NQR_line_MHz": 1.83}, "O5": {"Vzz_1e21_V_per_m2": -7.88, "asymmetry": 0.38, "isotope": "17O", "quadrupole_coupling_size_MHz": 4.88, "highest_NQR_line_MHz": 1.43}, "O6": {"Vzz_1e21_V_per_m2": 6.91, "asymmetry": 0.71, "isotope": "17O", "quadrupole_coupling_size_MHz": 4.27, "highest_NQR_line_MHz": 1.19}}}, "structure": {"cell": {"a": 15.846, "b": 3.809, "c": 8.064, "beta": 102}, "sites": [["Bi", "4i", 0.1629, 0, 0.0712], ["Bi", "4i", 0.177, 0, 0.6068], ["Ru", "4i", 0.4977, 0, 0.2951], ["O", "4i", 0.0045, 0, 0.7016], ["O", "4i", 0.2312, 0, 0.3635], ["O", "4i", 0.2549, 0, 0.8826], ["O", "4i", 0.3887, 0, 0.1693], ["O", "4i", 0.4258, 0, 0.8363], ["O", "4i", 0.4222, 0, 0.4894]], "relaxed_in": "r²SCAN", "starting_structure": "a guess, made by putting other elements into another crystal's structure, and relaxing or resizing it with learned potentials"}, "ground_state": {"method": "r²SCAN", "program": "dft", "energy_above_hull_meV_per_atom": 0, "magnetic_order": "antiferromagnetic"}, "notes_on_the_results": {"notes": ["By Löwdin's projections, Bi1's p orbital along the axis of Vzz holds 0.56 electrons, and the two across it 0.51 each on average; Bi2's p orbital along the axis of Vzz holds 0.52 electrons, and the two across it 0.53 each on average. These counts move charge from anions to cations, so they compare only between sites with like neighbours, and to about 0.03 electron. So small an imbalance says little about the gradient.", "Where the asymmetry is near 1, Vzz's sign and axis say little.", "The remaining notes are on the crystal's structure and ground state.", "Without a U, the gap in r²SCAN of a compound with moments on an open d shell can be several times too narrow."]}, "run_times": {"this_property": ["r²SCAN single point with electric field gradients (36 atoms, 96 k-points, spin-polarised, 800 eV cutoff): 3.2 min on 16 vCPUs (Intel Xeon).", "r²SCAN single point (36 atoms, 96 k-points, spin-polarised): 1.7 min on 16 vCPUs (Intel Xeon).", "Together these used 79 vCPU-minutes."]}}